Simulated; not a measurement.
{"formula": "CaV3O(PO4)3", "space_group": "P2_1", "property": "orbital make-up of the electronic states", "method": {"name": "r²SCAN+U (U = 1 eV on V), with Löwdin's projections of the states", "program": "our DFT code", "known_error": "In our tests on eleven compounds of Cr to Ni, VASP's U, which acts on other orbitals than our DFT code's, gave the d states 1 to 9 points more of the valence edge, in one made the lowest empty state another band's, and moved the d states' centre up by up to 0.4 eV and the anion's p down by up to 0.6 in the five where those were compared, while another choice of orbitals often changes a share by 10 to 60% of itself."}, "notes": ["Our DFT code projects the states on free atoms' orbitals, made orthogonal by Löwdin's method, and our own script averages over energy, so counts and shares are approximate.", "A shell's centre is the mean energy of the middle 80% of its filled states, over all its element's atoms, and its marks are the means around their 10% and 90% points. Its count includes its share of the bonds, so a formally empty shell has one too.", "What a shell has below the lowest energy that is counted, as in the 2s bands of N, O and F, is left out, so its count can be short.", "Energies are from the valence-band top, and states are counted down to −12 eV. A shell may have gaps between its marks, so its centre is a mean and needn't be a level. Weight in a distant band can pull a mark far out, and the centre too.", "The U lowers the filled states of the shell that it acts on and raises the empty ones, so these figures depend on its size.", "The shares of the highest filled and the lowest empty state are means over any states that are degenerate with them. Those within 0.3 eV can differ, since a flatter band nearby can outweigh that state.", "The rest of the states lies in shells that aren't named, such as most elements' outer s, or in no orbital, as between the atoms. Most metals' empty p shells aren't projected on, so their neighbours' counts and shares take in part of that weight.", "The empty d shell of Ca is projected on for the shares, and not for the counts.", "The d shell of Ca is wide enough to take in part of the neighbours' states, so its weight in the filled states can be too high.", "The remaining notes are on the crystal's structure and ground state.", "In our tests on oxides, the gap in r²SCAN with a U missed measured ones by 0.5 eV on average, and was about as often too wide as too narrow.", "r²SCAN+U can choose the wrong magnetic order, or give one to a crystal that really has none.", "With a U, an order of the d orbitals can distort a crystal far more than it really does."], "caution": "The crystal's structure or ground state is in some doubt; see the notes after the results.", "structure": {"cell": {"a": 7.452, "b": 6.424, "c": 10.202, "beta": 99.99}, "sites": [["Ca", "2a", 0.1623, 0, 0.1985], ["V", "2a", 0.1486, 0.0022, 0.7984], ["V", "2a", 0.2777, 0.4955, 0.4377], ["V", "2a", 0.4993, 0.2526, 0.0001], ["P", "2a", 0.1815, 0.5033, 0.1113], ["P", "2a", 0.2377, 0.5054, 0.7639], ["P", "2a", 0.2855, 0.999, 0.5109], ["O", "2a", 0.0122, 0.0032, 0.9677], ["O", "2a", 0.1198, 0.6886, 0.7927], ["O", "2a", 0.1221, 0.3165, 0.7856], ["O", "2a", 0.1394, 0.5053, 0.255], ["O", "2a", 0.1514, 0.9951, 0.6081], ["O", "2a", 0.249, 0.1887, 0.4163], ["O", "2a", 0.2572, 0.8143, 0.414], ["O", "2a", 0.2878, 0.5173, 0.6256], ["O", "2a", 0.289, 0.304, 0.0945], ["O", "2a", 0.2897, 0.7014, 0.0933], ["O", "2a", 0.3763, 0.0027, 0.9085], ["O", "2a", 0.4189, 0.5024, 0.867], ["O", "2a", 0.4795, 0.0093, 0.5921]], "relaxed_in": "r²SCAN+U (U = 1 eV on V)", "starting_structure": "a calculated one from the Materials Project"}, "values": {"filled_shells": {"V 3d": {"electrons_per_atom": 3.1, "centre_eV": -2.73, "lower_mark_eV": -7.1, "upper_mark_eV": -0.4}, "P 3p": {"electrons_per_atom": 1.0, "centre_eV": -7.37, "lower_mark_eV": -8.4, "upper_mark_eV": -4.7}, "O 2p": {"electrons_per_atom": 5.1, "centre_eV": -5.07, "lower_mark_eV": -8.4, "upper_mark_eV": -2.9}}, "shares_within_0.3_eV_of_the_valence_band_top_percent": {"V 3d": 75, "O 2p": 22, "P 3p": 1, "the rest": 2}, "shares_within_0.3_eV_of_the_conduction_band_bottom_percent": {"V 3d": 91, "O 2p": 7, "P 3p": 1, "the rest": 1}, "shares_of_the_highest_filled_state_percent": {"V 3d": 72, "O 2p": 25, "the rest": 2}, "shares_of_the_lowest_empty_state_percent": {"V 3d": 91, "O 2p": 8, "the rest": 1}, "other_spins_edge_below_the_valence_band_top_eV": 2.09, "other_spins_edge_above_the_conduction_band_bottom_eV": 1.27, "top_and_bottom_have_opposite_spins": false}, "ground_state": {"method": "r²SCAN+U", "program": "our DFT code", "energy_above_hull_meV_per_atom": 16, "magnetic_order": "ferromagnetic", "kind_of_order_is_decided_in_this_method": false}, "notes_on_the_results": {"notes": ["The remaining notes are on the crystal's structure and ground state.", "The crystal's relaxation began in space group P2_1/m with 40 atoms in the primitive cell, and didn't keep that symmetry.", "The magnetic order is undecided, since the lowest states are too close to rank with confidence.", "The electrons with a U may settle in several states, and this is the lowest that a search found in this cell."]}, "run_times": {"this_property": ["Our DFT code, r²SCAN+U single point with density of states, 2 runs (40 atoms, 60 k-points, 432-point k-mesh for the density of states, spin-polarised): 12 min each on 16 vCPUs (AMD EPYC).", "Of these, the runs added for the analysis of the shells (methods run: r²SCAN+U) used 3.2 vCPU-hours.", "Of these, the runs added for the analysis of the band edges (methods run: r²SCAN+U) used 3.2 vCPU-hours.", "A calculation may also rest on runs that weren't added for it."]}}